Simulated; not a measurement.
{"formula": "Yb2WO6", "space_group": "P2/c", "property": "relaxed structure and formation energy", "method": {"name": "r²SCAN", "program": "our DFT code", "known_error": "On oxides and halides in our tests, it missed measured formation enthalpies by 0.07 eV per atom and volumes by 1% on average. Its competing phases and elements may have used any of our builds. Put on one zero, their energies agreed within 0.13 meV per atom in nine of ten, but about one magnetic run in fifty ended in another state."}, "notes": ["The values with spin–orbit coupling rest on a further run, with no atom moved and the spins started along c. All the others leave it out. In our tests on six compounds, our DFT code and VASP differed by 0.01 eV per atom on average in the coupling's effect on the formation energy.", "The hull is built from a list of measured and predicted phases of these elements, in the same method. Most of those were relaxed by a learned potential and then loosely by DFT, which in a few left the potential's cell as it was.", "In our tests the cohesive energies of 22 transition metals missed by 0.4 eV per atom on average, and a compound carries its elements' errors in proportion.", "A label such as Yb1 counts that element's sites, in the structure's order.", "The formation energy is relative to fcc Yb, bcc W and O₂ molecules.", "r²SCAN binds trivalent Yb too weakly, by about 0.6 eV for each Yb atom beyond its usual error, and divalent YbCl₂ by 0.4, in our tests against measurement. It also puts Yb's filled 4f levels too high, which narrows the gap of a compound of divalent Yb or closes it.", "Its band edges weren't searched for again with spin–orbit coupling, so its gap with that may be too wide. Its two gaps alone don't show whether spin–orbit coupling has inverted the bands.", "Beside the open 4f shell of trivalent Ce, Eu or Yb, the gap in r²SCAN usually opens at the 4f levels, and was 4 to 8 times too narrow in our tests on five oxides.", "With spin–orbit coupling a gap in r²SCAN is usually too narrow, unless the bands are inverted, so it needn't be nearer the real one than the gap without.", "r²SCAN can choose the wrong magnetic order, or give one to a crystal that really has none."], "caution": "Some of these results are doubtful; see the notes after them.", "values": {"formation_energy_eV_per_atom": -3.071, "energy_above_hull_meV_per_atom": 0, "cohesive_energy_eV_per_atom": 6.3, "band_gap_eV": 0.52, "gap_is_direct": false, "least_direct_gap_eV": 0.56, "density_g_per_cm3": 9.64, "volume_Å3_per_atom": 11.98, "magnetic_order": "ferromagnetic", "kind_of_order_is_decided_in_this_method": false, "net_moment_μB_per_formula_unit": 2.0, "formation_energy_with_spin_orbit_eV_per_atom": -3.091, "band_gap_with_spin_orbit_eV": 0.36, "dimensions_of_bonding": 3, "is_polar": false, "nearest_neighbours_Å": {"W–O": 1.84, "Yb–O": 2.21}, "neighbours": {"Yb1 and Yb2": "8 O at 2.23 to 2.49 Å", "Yb3": "7 O at 2.21 to 2.36 Å [1 more O at 3.09 Å]", "W": "6 O at 1.84 to 2.07 Å", "O1, O2 and O5": "1 W at 1.84 to 1.87 Å and 2 Yb at 2.22 to 2.39 Å", "O3, O4 and O6": "1 W at 1.94 to 2.07 Å and 3 Yb at 2.21 to 2.49 Å"}, "shortest_distances_of_other_pairs_Å": {"Yb–W": 3.33, "Yb–Yb": 3.63}, "lowest_mixture_of_other_formulas": [{"formula": "Yb6WO12", "space_group": "R-3", "share_of_atoms": 0.528, "formation_energy_eV_per_atom": -3.301, "structure_is_by_analogy": true}, {"formula": "Yb2W3O12", "space_group": "C2/c", "share_of_atoms": 0.472, "formation_energy_eV_per_atom": -2.713, "structure_is_by_analogy": true}], "energy_above_that_mixture_meV_per_atom": -48}, "structure": {"cell": {"a": 7.527, "b": 5.268, "c": 11.254, "beta": 104.85}, "sites": [["Yb", "2e", 0, 0.1819, 0.25], ["Yb", "2f", 0.5, 0.2371, 0.25], ["Yb", "4g", 0.3019, 0.309, 0.9218], ["W", "4g", 0.2185, 0.2486, 0.6113], ["O", "4g", 0.0144, 0.1408, 0.8903], ["O", "4g", 0.132, 0.3526, 0.4495], ["O", "4g", 0.2121, 0.4856, 0.2292], ["O", "4g", 0.2827, 0.0338, 0.7711], ["O", "4g", 0.3548, 0.0196, 0.07], ["O", "4g", 0.4377, 0.4686, 0.6026]], "relaxed_in": "r²SCAN", "before_relaxation": {"source": "a calculated one from the Materials Project", "space_group": "P2/c", "cell": {"a": 7.644, "b": 5.636, "c": 11.17, "beta": 100.55}, "sites": [["Yb", "2e", 0, 0.1689, 0.25], ["Yb", "2f", 0.5, 0.2363, 0.25], ["Yb", "4g", 0.301, 0.3122, 0.9158], ["W", "4g", 0.2095, 0.2495, 0.5997], ["O", "4g", 0.0197, 0.1594, 0.8895], ["O", "4g", 0.1516, 0.3355, 0.4368], ["O", "4g", 0.2114, 0.4836, 0.2121], ["O", "4g", 0.2834, 0.0424, 0.7513], ["O", "4g", 0.3548, 0.0168, 0.0678], ["O", "4g", 0.4245, 0.471, 0.6035]]}}, "notes_on_the_results": {"notes": ["DFT reaches this structure both by itself and after a learned potential has taken the relaxation's first steps. No distortion of lower symmetry was looked for, except any that an order of spins or orbitals brings, so the crystal may be unstable against one.", "Another state ties with parallel spins, which are shown by convention.", "The lowest orders that were compared lie within 1 meV per magnetic atom of each other, so in this method the crystal would order only below about 10 K, if at all, unless other pairs of spins couple more strongly.", "Through its 8 O, Yb1 shares edges with 6 Yb and 2 W, and corners with 4 W. Through its 8 O, Yb2 shares edges with 6 Yb and 4 W, and corners with 2 Yb. Through its 7 O, Yb3 shares edges with 5 Yb and 2 W, and corners with 1 Yb and 3 W. Through its 6 O, W shares edges with 5 Yb, and corners with 5 Yb.", "Learned potentials relaxed some other structures of this formula and put them higher, and DFT didn't calculate them, so one may still be lower. The nearest are in space groups C2/c and P2_12_12_1, and are estimated to lie about 10 and 20 meV per atom higher.", "The relaxed crystal is itself among the listed phases, one from the Materials Project, and the Materials Project or the COD lists a sample in its space group.", "The magnetic order is undecided, since the lowest states are too close to rank with confidence.", "The gap depends on the order: in r²SCAN and on the same k-points, another state, with opposed spins and no net moment, has a gap that is 0.06 eV wider.", "The band gap is indirect, from Γ to the zone-boundary point k = (0, 0.5, 0). Both edges of the gap belong to the minority spin. The least direct gap within one spin lies at Γ. Here k is in the reciprocal axes of the conventional cell."]}, "run_times": {"relaxation_and_ground_state": ["The learned potential PET-MAD, first guess at the structure, which DFT may not use (36 atoms): 13 s on 4 vCPUs (Intel Xeon).", "Our DFT code, r²SCAN single point, 68 runs: from 10 s (36 atoms, 36 k-points, light settings) to 88 s (36 atoms, 96 k-points, spin-polarised) on 16 vCPUs (AMD EPYC), summing to 37 min.", "Our DFT code, r²SCAN relaxation, 3 runs (36 atoms, spin-polarised): from 20 s (24 k-points, 2 steps) to 59 s (48 k-points, 7 steps) on 16 vCPUs (AMD EPYC), summing to 2.0 min.", "Our DFT code, r²SCAN single point with band energies, 3 runs (36 atoms, spin-polarised): from 33 s (36 k-points, bands at 15 k-points) to 1.8 min (96 k-points, bands at 100 k-points) on 16 vCPUs (AMD EPYC), summing to 3.4 min.", "Our DFT code, r²SCAN+SOC single point with band energies (36 atoms, 36 k-points, bands at 15 k-points): 89 s on 16 vCPUs (AMD EPYC).", "Together these used 12 vCPU-hours."]}}